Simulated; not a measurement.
{"formula": "MgMoRh2", "space_group": "P4/mmm", "property": "relaxed structure and formation energy", "method": {"name": "r²SCAN", "program": "dft", "known_error": "On alloys and other crystals with few anions or none in our tests, it missed measured formation enthalpies by 0.05 eV per atom and volumes by 1.5% on average. Its competing phases and elements may have used any of our builds. Put on one zero, their energies agreed within 0.13 meV per atom in nine of ten, but about one magnetic run in fifty ended in another state."}, "notes": ["A learned potential took the relaxation's first steps, and DFT finished it. No distortion of lower symmetry was looked for, except any that an order of spins or orbitals brings, so the crystal may be unstable against one.", "The hull is built from a list of measured and predicted phases of these elements, in the same method. Most of those were relaxed by a learned potential and then loosely by DFT, which in a few left the potential's cell as it was.", "In our tests the cohesive energies of 22 transition metals missed by 0.4 eV per atom on average, and a compound carries its elements' errors in proportion.", "The states at the Fermi level are averaged over about 0.1 eV.", "The formation energy is relative to hcp Mg, bcc Mo and fcc Rh.", "Our list of phases has no other structure of this formula, so none was compared."], "values": {"formation_energy_eV_per_atom": -0.329, "energy_above_hull_meV_per_atom": 34, "cohesive_energy_eV_per_atom": 4.88, "band_gap_eV": 0.0, "states_at_fermi_level_per_eV_per_atom": 0.62, "unenhanced_sommerfeld_coefficient_mJ_per_K2_per_mol_of_atoms": 1.47, "density_g_per_cm3": 9.22, "volume_Å3_per_atom": 14.68, "magnetic_order": "none", "dimensions_of_bonding": 3, "is_polar": false, "nearest_neighbours_Å": {"Mo–Rh": 2.68, "Mg–Rh": 2.72}, "neighbours": {"Mg": "8 Rh at 2.72 Å and 4 Mg at 2.86 Å [cuboctahedron]", "Mo": "8 Rh at 2.68 Å and 4 Mo at 2.86 Å [cuboctahedron]", "Rh": "4 Mo at 2.68 Å, 4 Mg at 2.72 Å and 4 Rh at 2.86 Å [cuboctahedron]"}, "shortest_distances_of_other_pairs_Å": {"Mg–Mo": 3.58}, "lowest_mixture_of_other_formulas": [{"formula": "Mg5MoRh6", "space_group": "Immm", "share_of_atoms": 0.6, "formation_energy_eV_per_atom": -0.477, "structure_is_by_analogy": true}, {"formula": "MoRh2", "space_group": "Pnma", "share_of_atoms": 0.3, "formation_energy_eV_per_atom": -0.256, "structure_is_from": "Alexandria"}, {"formula": "Mo", "share_of_atoms": 0.1}], "energy_above_that_mixture_meV_per_atom": 34}, "structure": {"cell": {"a": 2.863, "c": 7.162}, "sites": [["Mg", "1a", 0, 0, 0], ["Mo", "1b", 0, 0, 0.5], ["Rh", "2h", 0.5, 0.5, 0.2543]], "relaxed_in": "r²SCAN", "before_relaxation": {"source": "a calculated one from the Alexandria database", "space_group": "P4/mmm", "cell": {"a": 2.881, "c": 7.249}, "sites": [["Mg", "1a", 0, 0, 0], ["Mo", "1b", 0, 0, 0.5], ["Rh", "2h", 0.5, 0.5, 0.254]]}}, "notes_on_the_results": {"notes": ["No lower state came from starting with parallel or opposed spins."]}, "run_times": {"relaxation_and_ground_state": ["The learned potential PET-MAD, first guess at the structure, which DFT may not use (4 atoms): 10 s on 4 vCPUs (Intel Xeon).", "r²SCAN single point, 9 runs: from 5 s (4 atoms, 144 k-points, spin-polarised) to 18 s (8 atoms, 288 k-points, spin-polarised, light settings) on 4 vCPUs (AMD EPYC), summing to 86 s.", "r²SCAN relaxation (4 atoms, 648 k-points, 6 steps): 11 s on 4 vCPUs (AMD EPYC).", "r²SCAN relaxation (4 atoms, 3,468 k-points, 4 steps): 10 s on 16 vCPUs (AMD EPYC).", "r²SCAN single point with band energies (4 atoms, 726 k-points, bands at 333 k-points): 10 s on 4 vCPUs (AMD EPYC).", "Together these used 10 vCPU-minutes."]}}